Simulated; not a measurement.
{"formula": "CeAg3F8", "space_group": "R-3m", "property": "magnetic ground state among collinear orders", "method": {"name": "r²SCAN", "program": "dft", "known_error": "On oxides and halides that come out as metals without a U in our tests, it told rightly whether a magnet has a net moment or is an antiferromagnet in 25 of 44, and gave moments to 32 of 38 that have no magnetic order. Its competing phases and elements may have used any of our builds. Put on one zero, their energies agreed within 0.13 meV per atom in nine of ten, but about one magnetic run in fifty ended in another state."}, "notes": ["The moments are spins alone, and a site's is that within a sphere whose radius is about 0.4 of its atom's shortest bond.", "A label such as F2 counts that element's sites, in the structure's order.", "r²SCAN leaves the 4f electron of trivalent Ce at the Fermi level, which can make an insulator a metal. A partly filled 4f shell has several states in r²SCAN, and a calculation can end in one that is up to 0.1 eV per atom above the lowest.", "Without a U, r²SCAN can turn an insulating oxide or halide with moments into a metal.", "r²SCAN can give a metal moments that are too large, or that the real one lacks, and can choose the wrong order."], "caution": "Some of these results are doubtful; see the notes after them.", "structure": {"cell": {"a": 8.051, "c": 9.201}, "sites": [["Ag", "9d", 0.5, 0, 0.5], ["Ce", "3b", 0, 0, 0.5], ["F", "6c", 0, 0, 0.2555], ["F", "18h", 0.155, 0.845, 0.5849]], "relaxed_in": "r²SCAN", "starting_structure": "a calculated one from the Alexandria database"}, "values": {"magnetic_order": "ferromagnetic", "kind_of_order_is_decided_in_this_method": true, "net_moment_μB_per_formula_unit": 1.0, "magnetisation_T": 0.068, "site_moments_μB": {"Ag": 0.24, "F2": 0.04}, "spin_polarisation_at_fermi_level_percent": -100, "whole_band_gap_of_the_insulating_spin_eV": 1.27, "list_of_orders_from_another_structure_or_filling": [{"order": "parallel spins", "energy_meV_per_magnetic_atom": 0}, {"order": "spins opposed in 1/3 of the Ag–Ag pairs at 3.85 Å", "energy_meV_per_magnetic_atom": 8.1}, {"order": "spins opposed in 2/3 of the Ag–Ag pairs at 3.85 Å", "energy_meV_per_magnetic_atom": 16.3}, {"order": "spins opposed in all of the Ag–Ag pairs at 3.85 Å", "energy_meV_per_magnetic_atom": 26}]}, "ground_state": {"method": "r²SCAN", "program": "dft", "energy_above_hull_meV_per_atom": 21}, "notes_on_the_results": {"notes": ["By their coarse meshes of k-points, the list's energies can be several meV off.", "The runs in the list of orders had another structure, spin state or filling of the orbitals than the ground state, so their energies don't measure the coupling of its spins.", "The polarisation is averaged over about 0.1 eV, and is negative since it favours the minority spin.", "The crystal's relaxation began in space group Pm-3m with 12 atoms in the primitive cell, and didn't keep that symmetry.", "This is the lowest state found from 18 collinear starts. The list's distances and energies, per Ag, are from rougher runs with fewer k-points, on one structure close to the final one. With the two compared states relaxed and with the full k-points, the best other state lies 7.9 meV per Ag higher.", "The starting structure's symmetry leaves electrons in a partly filled degenerate level, so strains that split it were tried too, and led to this state.", "Parallel spins gain 34 meV per Ag on leaving the crystal's symmetry, under which the electrons share a degenerate level's orbitals equally. That comes from filling some of those orbitals rather than others, together with the distortion, and mostly from the filling if the atoms hardly move.", "The ground state's Fermi level lies about 0.2 eV below a gap of about 0.7 eV, with 1 hole between them for every 12 atoms. It is a half-metal, with its gap in the majority spin."]}}